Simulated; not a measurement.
{"formula": "Cu6Zn3As4S12", "space_group": "R3", "property": "surface energy and band edges", "of": {"face": "(0 1 -1 2)", "terminations": ["S (out of AsS), with AsS at 0.28 Å and Cu at 0.57 Å beneath it as cut", "As (out of AsS), with CuS at 0.53 Å beneath it as cut"]}, "method": {"name": "r²SCAN on a slab", "program": "dft"}, "notes": ["The cut shares one plane's atoms unevenly between the two sides, and a face that ends in a whole plane can have very different values.", "The slab's two sides differ, so its energy and stress are their means, and any pair of numbers is in the order of the terminations.", "The slab is bare and stoichiometric. A learned potential (PET-OMat) chose its cut.", "The remaining notes are on the crystal's structure and ground state.", "r²SCAN puts Cu's and Ag's filled d levels too high, so such a compound's gap is typically 0.6 to 1.1 eV too narrow, and can close."], "caution": "Some of these results are doubtful; see the notes after them.", "values": {"mean_surface_energy_J_per_m2": null, "ionisation_energy_eV": null, "electron_affinity_eV": null}, "structure": {"cell": {"a": 13.43, "c": 9.141}, "sites": [["Cu", "9b", 0.037, 0.592, 0], ["Cu", "9b", 0.0526, 0.1674, 0.6776], ["Zn", "9b", 0.1067, 0.3584, 0.9963], ["As", "3a", 0, 0, 0.3121], ["As", "9b", 0.1629, 0.1168, 0.9969], ["S", "9b", 0.0311, 0.5977, 0.7501], ["S", "9b", 0.0453, 0.1694, 0.4274], ["S", "9b", 0.1052, 0.3551, 0.7393], ["S", "9b", 0.1921, 0.1317, 0.7541]], "relaxed_in": "r²SCAN", "starting_structure": "a calculated one from the Materials Cloud three-dimensional crystals database, as copied in the data set Massive Atomic Diversity", "slab": {"atoms": 125, "thickness_A": 21.3, "surface_cell": {"a": 8.33, "b": 13.43, "gamma": 90.0}}}, "ground_state": {"method": "r²SCAN", "program": "dft", "energy_above_hull_meV_per_atom": 32, "magnetic_order": "none"}, "notes_on_the_results": {"notes": ["As cut, the slab has an electric field inside, from a polar cut or from charge that passes between its sides, and it wasn't relaxed. Another termination of this face needn't have one. Such a field tilts a slab's levels, and makes its energy depend on its thickness. So its figures are unreliable, and none is given as a value.", "The cut breaks 5.4 Cu–S (2.28 to 2.29 Å), 1.8 As–S (2.25 to 2.36 Å) and 1.8 Zn–S (2.35 to 2.37 Å) bonds per nm², for the two new faces together."], "on_the_method": {"known_error": "None applies, since it gives no value."}}, "run_times": {"this_property": ["The learned potential PET-OMat, first guess at the structure, which DFT may not use (25 atoms): 10 s on 4 vCPUs (Intel Xeon).", "The learned potential PET-OMat, screening and relaxations of candidate slabs, 5 runs: from 66 s (at most 128 atoms, 1 face) to 7.5 min (at most 128 atoms, 13 faces) on 16 vCPUs (AMD EPYC), summing to 16 min.", "r²SCAN single point, 33 runs: from 18 s (50 atoms, 4 k-points, cell with vacuum) to 9.8 min (125 atoms, 35 k-points, cell with vacuum) on 16 vCPUs (AMD EPYC), summing to 1.8 h.", "r²SCAN single point, 4 runs (25 atoms): from 52 s (36 k-points) to 64 s (45 k-points) on 4 vCPUs (AMD EPYC), summing to 3.8 min.", "r²SCAN relaxation in a fixed cell, 13 runs (cell with vacuum): from 31 s (50 atoms, 4 k-points, 6 steps) to 11 min (125 atoms, 15 k-points, 6 steps) on 16 vCPUs (AMD EPYC), summing to 39 min.", "r²SCAN single point with band energies, 4 runs (cell with vacuum): from 2.2 min (75 atoms, 9 k-points, bands at 17 k-points) to 15 min (125 atoms, 35 k-points, bands at 17 k-points) on 16 vCPUs (AMD EPYC), summing to 25 min.", "r²SCAN single point with band energies, 2 runs (25 atoms, bands at 1 k-point): 23 s (3×3×3 k-mesh) and 29 s (28 k-points) on 4 vCPUs (AMD EPYC).", "HSE06 single point with band energies (25 atoms, 28 k-points, bands at 2 k-points): 2.0 min on 16 vCPUs (AMD EPYC).", "HSE06 single point, 5 runs (cell with vacuum): from 1.9 min (50 atoms, 4 k-points) to 8.7 min (75 atoms, 6 k-points) on 16 vCPUs (AMD EPYC), summing to 22 min.", "Together these used 57 vCPU-hours.", "These runs were for 8 cuts of its faces together."]}}